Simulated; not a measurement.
{"formula": "CdP2", "space_group": "I4_122", "property": "relaxed structure and formation energy", "method": {"name": "r²SCAN", "program": "dft", "known_error": "On compounds other than oxides and halides in our tests, it missed measured formation enthalpies by 0.06 eV per atom and volumes by 1.6% on average. Its competing phases and elements may have used one too. Put on one zero, their energies agreed within 0.13 meV per atom in nine of ten, but about one magnetic run in fifty ended in another state."}, "notes": ["A learned potential took the relaxation's first steps, and DFT finished it. No distortion of lower symmetry was looked for, except any that an order of spins or orbitals brings, so the crystal may be unstable against one.", "The hull is built from a list of measured and predicted phases of these elements, in the same method. Most of those were relaxed by a learned potential and then loosely by DFT, which in a few left the potential's cell as it was.", "The formation energy is relative to hcp Cd and black P (measured enthalpies usually start from red P or else from white P, which lies higher)."], "structure": {"cell": {"a": 7.75, "c": 4.481}, "sites": [["Cd", "4a", 0, 0, 0], ["P", "8f", 0.4234, 0.25, 0.125]], "relaxed_in": "r²SCAN", "before_relaxation": {"source": "a calculated one from the Alexandria database", "space_group": "I4_122", "cell": {"a": 7.811, "c": 4.506}, "sites": [["Cd", "4a", 0, 0, 0], ["P", "8f", 0.4227, 0.25, 0.125]]}}, "values": {"formation_energy_eV_per_atom": -0.184, "energy_above_hull_meV_per_atom": 20, "cohesive_energy_eV_per_atom": 2.8, "band_gap_eV": 0.99, "gap_is_direct": false, "least_direct_gap_eV": 1.77, "density_g_per_cm3": 4.3, "volume_Å3_per_atom": 22.43, "magnetic_order": "none", "dimensions_of_bonding": 3, "is_polar": false, "nearest_neighbours_Å": {"P–P": 2.21, "Cd–P": 2.63}, "neighbours": {"Cd": "4 P at 2.63 Å [CdP₄, with angles of 94, 101 and 138°]", "P": "2 P at 2.21 Å (105° apart) and 2 Cd at 2.63 Å"}, "lowest_mixture_of_other_formulas": [{"formula": "Cd7P10", "space_group": "Fdd2", "share_of_atoms": 0.63, "formation_energy_eV_per_atom": -0.167, "structure_is_from": "the Materials Project"}, {"formula": "CdP4", "space_group": "P2_1/c", "share_of_atoms": 0.37, "formation_energy_eV_per_atom": -0.142, "structure_is_from": "the Materials Project"}], "energy_above_that_mixture_meV_per_atom": -26}, "measured": ["Measured on CdP2 (P43212): band gap 2.02 eV (single crystal, 293 K).", "Measured on CdP2 (phase not stated): band gap 1.93 eV (approximate).", "Measured on CdP2 (P43212): band gap 2.06 eV (single crystal, 300 K).", "Measured on CdP2 (α, Pna21): density 4.19 g/cm³ (single crystal, directly measured density).", "Measured on CdP2 (tetragonal): density 4.19 g/cm³.", "Measured on CdP2 (Pna21): volume 23.07 Å³/atom (diffraction)."], "notes_on_the_results": {"notes": ["Through its 4 P, Cd shares corners with 4 Cd (Cd–P–Cd 154°).", "The crystal lies 20 meV per atom above another structure of this formula, one from the Materials Project in space group P4_12_12. That structure has a formation energy of −0.203 eV per atom and 23.4 Å³ per atom, and is listed with 24 atoms in its primitive cell. On its own mesh of k-points, that structure's gap is 1.7 eV in r²SCAN.", "No moments survive from a start with parallel spins.", "The band gap is indirect, from a point near k = (0, 0, 0.28) to Γ. The least direct gap lies at the zone-boundary point k = (1, 0, 0). Here k is in the reciprocal axes of the conventional cell.", "At its size, the gap in r²SCAN is typically 20 to 40% too narrow, by our tests, and can be under half the real one."]}, "run_times": {"relaxation_and_ground_state": ["The learned potential PET-MAD, first guess at the structure, which DFT may not use (6 atoms): 13 s on 4 vCPUs (AMD EPYC).", "r²SCAN single point, 2 runs (6 atoms): 6 s (81 k-points, spin-polarised) and 7 s (320 k-points) on 4 vCPUs (AMD EPYC).", "r²SCAN relaxation (6 atoms, 81 k-points, 6 steps): 7 s on 4 vCPUs (AMD EPYC).", "r²SCAN single point with band energies, 2 runs (6 atoms, 81 k-points): 6 s (bands at 12 k-points) and 9 s (bands at 51 k-points) on 4 vCPUs (AMD EPYC).", "Together these used 3.2 vCPU-minutes."]}}